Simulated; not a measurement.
{"title": "A matched pair for the selective deposition of Mo: Mo(MeCp)(CO)₂(NO), with Hacac as the inhibitor, on TiN(100) and on SiO₂", "precursor": "Mo(MeCp)(CO)₂(NO) [dicarbonyl(methylcyclopentadienyl)(nitrosyl)molybdenum]", "inhibitor": "Hacac [acetylacetone (enol)]", "co-reactant": "H₂ [hydrogen]", "series": ["Selective deposition: each precursor, after Hacac [acetylacetone (enol)], on two surfaces. The first is bare TiN(100), and the second is amorphous SiO₂ with 4.1 OH per nm²", "Selective deposition: Mo(MeCp)(CO)₂(NO) [dicarbonyl(methylcyclopentadienyl)(nitrosyl)molybdenum], after each inhibitor, on two surfaces. The first is bare TiN(100), and the second is amorphous SiO₂ with 4.1 OH per nm²"], "method": "Plane-wave PAW DFT, on periodic slabs. Learned potentials quenched any glass and proposed the poses and paths, and r²SCAN+rVV10 refined the lowest, so it gives the structures, bond lengths and charges. The other functionals' energies are single points on those structures, with hybrids only where the slab has a gap. A lower pose or path may exist, and only a few sorts of first reaction were searched. On a layer those were up to three sorts at what is left of the surface, and one attack on the inhibitor.", "known_errors": "Such calculations failed our test of whether they predict a measured selectivity. A kinetic rule, which we fixed beforehand, turned their energies into a call of growth on one surface, on the other, or with no selectivity. It was right for 22 of 50 published cases (44%), where always saying “no selectivity” is right for 25. Of the 25 selective cases it got 6 and had 3 backwards, and it called 9 of the other 25 selective. Where all the functionals agreed it was right for 19 of 38. On 24 further cases it got 11, as does that same guess. This tests the slabs, the energies and that rule together, and says nothing of any one energy's accuracy. The simpler comparisons of rates that are given here weren't tested themselves, and neither they nor the methods' agreement should be read as a forecast of whether or where a film grows. Each surface is one small, ideal patch, which is taken to stay as it is. A rate is that of the most reactive site that was found, however scarce, so a face with few such sites can seem as reactive as one with many. Steps, grain boundaries, dirt, later reactions, the precursor's decomposition in the gas and the growth of nuclei are left out, so a ratio of first steps' rates isn't a film's selectivity. This method's transition states missed our check against measurements: r²SCAN+rVV10 put 18 of 19, mostly of small molecules on silicon and metals, lower against the gas than experiments do, and was off by 0.38 eV on average (76% of their mean size, or 3.7 decades in a rate at 250 °C), and rev-vdW-DF2 by 0.30 eV (59%). A second check judged r²SCAN+rVV10's mean errors by pass marks that we fixed beforehand. Its measurements are mostly of small molecules, and its desorptions mostly of weakly bound ones, near 200 K. The 55 free-energy barriers to desorption from metals were 22% off, mostly too high, which passes, but is no better than guessing one value for all (rev-vdW-DF2 was 30% off, mostly too low, and misses). Without Au and Ag r²SCAN+rVV10's error is 32%, which would miss. The 31 on bare oxides and graphite were 18% off, which passes (rev-vdW-DF2 was 29% off, and misses). The 20 prefactors of desorption were 1.5 decades off, mostly too high, which only just passes, but is no better than guessing one value for all. The 16 free-energy barriers to a first reaction on metals were 26% off, mostly too low, which misses (rev-vdW-DF2 was 26% off, mostly too low, and misses). The 14 free-energy barriers to a layer's decomposition on metals were 51% off, mostly too high, which misses, and is no better than guessing one value for all (rev-vdW-DF2 was 50% off, and misses). The worst was four times too high, in a perfect layer that left its fragments no free site, and 3 more layers gave no value. The 10 chances that a precursor reacts at a collision were 4.2 decades off, too high in 8, which misses, and is no better than guessing one value for all (rev-vdW-DF2 was 4.0 decades off, too high in 8, and misses). About half of those references are our estimates from the dose that saturates a face, whereas the calculation is for its best site. The 12 chances that H₂ or CH₄ reacts at a collision with a metal were 1.6 decades off, too high in 12, which passes (rev-vdW-DF2 was 1.0 decades off, too high in 10, and passes). The 43 full layers' densities were 27% off, which misses. On metals the outcome was right for 42 of 43 molecules that react on heating, and 18 of 27 that leave whole, which misses. Another 5 of its slowest cases hadn't ended. No rate was checked for a precursor of Mo, Ru or Hf, on a native oxide, or for any precursor on a layer. The SiO₂ slab isn't in its lowest form. The values here count from the slab as it was prepared, unless they say otherwise.", "definitions": "Energies are electronic ones, in eV, with no zero-point term. A binding energy, a top and a reaction energy count from the surface and the molecule apart, and are negative where they lie lower. A reaction's top is its highest saddle, or what stands in for one, and its products may lie higher still. Its barrier is that top above the whole molecule's bound state, as it's given. No barrier was searched between that state and the gas or a path's start, so the desorption barrier is taken as the binding's size. A reaction's values are those of the site where its path was followed, and its product may lie lower at another. A table of the fastest reaction's rates takes each method's own fastest at each temperature. But on a layer each reaction's way in from the gas was followed too, and gives the top where it's the harder step. A layer's loss counts from the intact layer, with any co-reactant apart. It's that of one of the better-held molecules, so a weaker one may go sooner, and the last ones later. A method that has no value for it is given r²SCAN+rVV10's in the fates. Those and the uptakes are a freshly dosed layer's, before any co-reactant. A star marks what is bound to the surface, and ·H a molecule or ligand that has taken up a hydrogen.", "rates": {"about": "Rates are by transition-state theory, from each named method's energies on r²SCAN+rVV10's structures, with a value for each temperature. The spread is the range of the methods' logarithms. rev-vdW-DF2 and optB88-vdW are close kin, so their agreement shows little. Gases are ideal, with their translation, rigid rotation, symmetry number and spin. Calculated vibrations are r²SCAN+rVV10's harmonic ones, of the whole molecule and of the surface's light atoms that it engages. A small imaginary one counts as real, and any under 50 cm⁻¹ is raised to that. Estimated vibrations come from a rule of ours, which turns a gas's rigid motions into soft vibrations and is fitted to calculated ones, so their prefactors are only typical ones. On 919 calculated states, most of them outside that fit, it misses the free energy's thermal part by 12% on average (about 13-fold in a rate at 280 °C), and by far more with bulky ligands, so it's shifted to match a like calculated state where there is one. For a bulky precursor that is bonded or reacting on an insulator's layer, that shift instead comes from fits of ours to how tightly its structure is held, made on about 4,000 calculated states. With each face left out in turn, they miss those states' thermal part by 5% on average (about threefold in a rate at 250 °C). They're less sure in the most crowded states, and at a top that is no saddle. On a conductor's layer the same fits are used, and are less sure, since they were made on insulators. They're corrected there by half of their mean miss on the clean face, for that precursor or else for others. Every site is taken to cover 0.2 nm², to match the calculated one, to ignore its neighbours and to trap each molecule that strikes it while it's empty. Desorption follows from that by detailed balance. “At once” marks a constant over kT/h, about 10¹³ s⁻¹, where this theory fails and no spread is given. A reaction's rate is how fast an unreacted site is converted for good, if that were its only reaction. A product can fall back until its by-product leaves, or until a further step uses it up, which is assumed to take a second. Only the time that a site spends unreacted is counted, unless a reaction's note says otherwise, so a rate can exceed that step's. A layer's group that leaves as a molecule counts as lost only once it's in the gas. An H atom that splits off an arriving molecule on a metal is assumed not to return. The rate includes the wait for a molecule, so it can't exceed the collisions, and methods that all reach that limit may still differ on the barrier. Tunnelling, other conformers and a weakly bound molecule's free gliding are left out, so the spread isn't the whole error. These are single steps on an ideal face, and not rates of growth.", "celsius": [150, 250, 350], "pressures_Pa": {"precursor": 10, "inhibitor": 100, "co-reactant": 100}}, "surfaces": {"TiN(100)": {"is": "bare TiN(100)", "work_function_eV": {"r²SCAN+rVV10": 2.79}}, "SiO₂": {"is": "amorphous SiO₂ with 4.1 OH per nm²", "note": "This is one patch of 1.5 nm² of one glass, whose sites differ from each other and from other patches'. It has strained small rings, and hollows about 5 Å deep.", "slab's_band_edges_from_the_vacuum_eV": {"r²SCAN+rVV10": {"highest_filled": -8.15, "lowest_empty": -1.93}, "HSE06-D3(BJ)": {"highest_filled": -9.09, "lowest_empty": -1.75}}}}, "precursor_on_the_clean_surfaces": {"TiN(100)": {"cell": "1.16 nm², 104 atoms before the gas, 3×3 k-points and 540 eV", "whole_molecule": {"held_by": "1 bond between its N and the face's Ti and 3 bonds between its O and the face's Ti", "shortest_distances_Å": {"its N to the face's Ti": 1.99, "its O to the face's Ti": 2.03}, "its_most_stretched_bond": "N–O, by 11%", "bader_charge_of_the_bound_molecule_e": -1.47, "binding_energy_eV": {"r²SCAN+rVV10": -2.95, "rev-vdW-DF2": -2.28, "optB88-vdW": -2.58, "spread": "0.67 eV (23%)"}, "vibrations": "calculated", "desorption": {"log10_prefactor_per_second_at_250_C": 20.6, "log10_rate_constant_per_second": {"r²SCAN+rVV10": [-14.1, -7.4, -2.9], "rev-vdW-DF2": [-6.1, -0.9, 2.5], "optB88-vdW": [-9.7, -3.9, 0.1], "spread": [8.0, 6.5]}}}, "fastest_reaction_by_r²SCAN+rVV10_at_250_C": {"equation": "Mo(MeCp)(CO)₂(NO) → O* + C₈H₇MoNO₂*", "doubts": ["Some of these results are doubtful; see the notes after them."], "sort": "scission of its N–O bond", "lengths_at_its_top_Å": {"N–O, parting": 1.73}, "bader_charge_of_the_gas's_atoms_at_its_end_e": -2.4, "reaction_energy_eV": {"r²SCAN+rVV10": -4.46, "rev-vdW-DF2": -3.53, "optB88-vdW": -3.98, "spread": "0.93 eV (21%)"}, "vibrations": "calculated", "log10_prefactor_per_second_at_250_C": 13.2, "notes_on_the_results": {"doubts": ["Its reaction energy is that of a lower form of the product, to which no way was calculated."]}}, "other_reactions": [{"equation": "Mo(MeCp)(CO)₂(NO) → Mo(MeCp)(CO)(NO)* + CO*", "no_result": "DFT followed it, but its top, its product or its rate was unsound, so its values are left out. As calculated it wasn't clearly faster than those that are given, though it might be."}, {"equation": "Mo(MeCp)(CO)₂(NO) → Mo(MeCp)(CO)₂* + NO*", "doubts": ["Some of these results are doubtful; see the notes after them."], "r²SCAN+rVV10": {"reaction_energy_eV": -2.35}, "notes_on_the_results": {"doubts": ["At 250 °C its product mostly falls back.", "Its reaction energy is that of a lower form of the product, to which no way was calculated."]}}]}, "SiO₂": {"doubts": ["Some of these results are doubtful; see the notes after them."], "whole_molecule": {"held_by": "2 hydrogen bonds between its O and the face's H", "shortest_distances_Å": {"its O to the face's H": 1.76}, "its_most_stretched_bond": "N–O, by 3%", "bader_charge_of_the_bound_molecule_e": 0.03, "binding_energy_eV": {"r²SCAN+rVV10": -1.17, "rev-vdW-DF2": -1.04, "optB88-vdW": -1.4, "HSE06-D3(BJ)": -1.32, "ωB97M-V": -1.34, "spread": "0.36 eV (31%)"}, "vibrations": "calculated", "desorption": {"log10_prefactor_per_second_at_250_C": 19.3, "log10_rate_constant_per_second": {"r²SCAN+rVV10": [6.5, 9.0, 10.6], "rev-vdW-DF2": [8.1, 10.2, 11.7], "optB88-vdW": [3.7, 6.7, 8.7], "HSE06-D3(BJ)": [4.7, 7.5, 9.4], "ωB97M-V": [4.5, 7.3, 9.2], "spread": [3.5, 3.0]}}}, "fastest_reaction_by_r²SCAN+rVV10_at_250_C": {"equation": "O–H* + Mo(MeCp)(CO)₂(NO) → O–Mo(CO)₂(NO)* + MeCpH", "sort": "exchange of its MeCp with the face's O–H", "lengths_at_its_top_Å": {"O–H, parting": 0.98, "H–C, forming": 1.93, "Mo–O, forming": 2.52}, "reaction_energy_with_the_by_product_in_the_gas_eV": {"r²SCAN+rVV10": 0.56, "rev-vdW-DF2": 0.67, "optB88-vdW": 0.36, "HSE06-D3(BJ)": 0.55, "ωB97M-V": 0.63, "spread": "0.31 eV (55%)"}, "desorption_barrier_of_the_by_product_eV": {"r²SCAN+rVV10": 1.0, "rev-vdW-DF2": 0.9, "optB88-vdW": 1.02, "HSE06-D3(BJ)": 0.94, "ωB97M-V": 1.04, "spread": "0.14 eV (14%)"}, "vibrations": "calculated", "log10_prefactor_per_second_at_250_C": 14.2}, "other_reactions": [{"equation": "Mo(MeCp)(CO)₂(NO) → Mo(MeCp)(CO)(NO)* + CO", "doubts": ["Some of these results are doubtful; see the notes after them."], "r²SCAN+rVV10": {"reaction_energy_with_the_by_product_in_the_gas_eV": 0.7}, "notes_on_the_results": {"doubts": ["Another proposed path, which might be lower, came to nothing in DFT."]}}], "notes_on_the_results": {"doubts": ["D3's coefficients for Mo switch near these structures, by a step of about 0.09 eV for each such atom, so HSE06-D3(BJ)'s values are less sure."]}}}, "inhibitor_on_the_clean_surfaces": {"TiN(100)": {"cell": "1.16 nm², 104 atoms before the gas, 3×3 k-points and 540 eV", "whole_molecule": {"held_by": "2 bonds between its O and the face's Ti and 1 bond between its C and the face's Ti", "shortest_distances_Å": {"its O to the face's Ti": 1.99, "its C to the face's Ti": 2.27}, "its_most_stretched_bond": "C–O, by 14%", "bader_charge_of_the_bound_molecule_e": -1.17, "binding_energy_eV": {"r²SCAN+rVV10": -2.19, "rev-vdW-DF2": -1.7, "optB88-vdW": -1.95, "spread": "0.49 eV (22%)"}, "vibrations": "calculated", "desorption": {"log10_prefactor_per_second_at_250_C": 19.9, "log10_rate_constant_per_second": {"r²SCAN+rVV10": [-0.6, 2.7], "rev-vdW-DF2": [0.3, 4.1, 6.6], "optB88-vdW": [-2.6, 1.8, 4.7]}}}, "fastest_reaction_by_r²SCAN+rVV10_at_250_C": {"equation": "Hacac → acac* + H*, by O–H scission, with the H going to the face's N", "doubts": ["Some of these results are doubtful; see the notes after them."], "sort": "scission of its O–H bond at the face's N", "lengths_at_its_top_Å": {"O–H, parting": 1.14, "H–N, forming": 1.37}, "bader_charge_of_the_gas's_atoms_at_its_end_e": -0.5, "vibrations": "calculated", "log10_prefactor_per_second_at_250_C": 14.4, "notes_on_the_results": {"doubts": ["By r²SCAN+rVV10 at 250 °C its H could return within a second, so its rate holds only if that H is carried off."]}}, "other_reactions": [{"equation": "Hacac → C₅H₇O₂* + H*, by C–H scission, with the H going to the face's N", "notes_on_the_results": {"doubts": ["At 250 °C its product mostly falls back."]}}]}, "SiO₂": {"whole_molecule": {"held_by": "1 hydrogen bond between its O and the face's H", "shortest_distances_Å": {"its O to the face's H": 1.67}, "bader_charge_of_the_bound_molecule_e": 0.05, "binding_energy_eV": {"r²SCAN+rVV10": -1.15, "rev-vdW-DF2": -1.07, "optB88-vdW": -1.32, "HSE06-D3(BJ)": -1.18, "ωB97M-V": -1.15, "spread": "0.25 eV (22%)"}, "vibrations": "calculated", "desorption": {"log10_prefactor_per_second_at_250_C": 18.1, "log10_rate_constant_per_second": {"r²SCAN+rVV10": [5.5, 7.9, 9.5], "rev-vdW-DF2": [6.5, 8.7, 10.2], "optB88-vdW": [3.5, 6.3, 8.2], "HSE06-D3(BJ)": [7.6, 9.3], "ωB97M-V": [5.5, 7.9, 9.6]}}}, "fastest_reaction_by_r²SCAN+rVV10_at_250_C": {"equation": "OH* + Hacac → acac* + H₂O", "doubts": ["Some of these results are doubtful; see the notes after them."], "sort": "condensation of its O–H with the face's O–H group", "lengths_at_its_top_Å": {"O–H, parting": 1.37, "Si–O, parting": 1.82, "H–O, forming": 1.07, "Si–O, forming": 1.77}, "desorption_barrier_of_the_by_product_eV": {"r²SCAN+rVV10": 0.53, "rev-vdW-DF2": 0.36, "optB88-vdW": 0.45, "HSE06-D3(BJ)": 0.33, "ωB97M-V": 0.49, "spread": "0.20 eV (38%)"}, "vibrations": "calculated", "log10_prefactor_per_second_at_250_C": 11.8, "notes_on_the_results": {"doubts": ["A stretch of its way has no located saddle, and a higher one may lie there."]}}, "other_reactions": [{"equation": "Hacac → acac* + H*, by O–H scission, opening one of the face's Si–O bonds", "notes_on_the_results": {"doubts": ["At 250 °C its product mostly falls back."]}}]}}, "inhibitor_layers": {"TiN(100)": {"form": "a layer of C₅H₇O₂ from Hacac, held by O–Ti bonds (Hacac → C₅H₇O₂* + ½ H₂)", "doubts": ["Some of these results are doubtful; see the notes after them."], "molecules_in_the_cell": 6, "molecules_per_nm2": 3.4, "height_Å": 5.0, "bonds_to_the_face": {"O–Ti": {"for_each_molecule": 2.0, "mean_Å": 1.98}}, "share_of_the_face_hidden_from_above": 0.95, "widest_opening_from_above_Å": 0.7, "widest_opening_with_one_missing_Å": 2.2, "energy_of_adding_the_first_eV": {"r²SCAN+rVV10": -2.22, "rev-vdW-DF2": -1.87, "optB88-vdW": -2.12, "spread": "0.35 eV (16%)"}, "loss_by_H₂": {"equation": "C₅H₇O₂* + H₂ → Hacac + H*", "note": "In r²SCAN+rVV10 its top is crossed far faster than this, and the rate is set by the escape of what leaves.", "reaction_energy_with_the_by_product_adsorbed_eV": {"r²SCAN+rVV10": 0.97, "rev-vdW-DF2": 1.17, "optB88-vdW": 1.17, "spread": "0.20 eV (21%)"}, "reaction_energy_with_the_by_product_in_the_gas_eV": {"r²SCAN+rVV10": 2.23, "rev-vdW-DF2": 1.91, "optB88-vdW": 2.25, "spread": "0.34 eV (15%)"}, "vibrations": "calculated", "log10_rate_per_molecule_per_second": {"r²SCAN+rVV10": [-16.7, -11.6, -8.1], "rev-vdW-DF2": [-12.9, -9.2, -7.2], "optB88-vdW": [-16.9, -11.8, -8.3], "spread": [4.0, 2.6, 1.1]}}, "notes_on_the_results": {"doubts": ["The program warned of the cell with 3 molecules (density in vacuum).", "The program warned of the cell with 4 molecules (density in vacuum).", "The program warned of the cell with 5 molecules (density in vacuum).", "The program warned of the cell with 7 molecules (density in vacuum).", "The program warned of the layer with a hole (density in vacuum)."]}}, "SiO₂": {"doubts": ["Some of these results are doubtful; see the notes after them."], "molecules_in_the_cell": 1, "molecules_per_nm2": 0.7, "height_Å": 4.3, "bonds_to_the_face": {"O–Si": {"for_each_molecule": 2.0, "mean_Å": 1.82}}, "hydrogen_bonds": {"the face's O–H to its O": {"for_each_molecule": 1.0, "mean_Å": 1.97}}, "share_of_the_face_hidden_from_above": 0.24, "widest_opening_from_above_Å": 8.0, "face's_protons_left_in_the_cell": {"O–H": 7}, "energy_of_adding_the_first_eV": {"r²SCAN+rVV10": -1.19, "rev-vdW-DF2": -1.0, "optB88-vdW": -1.19, "HSE06-D3(BJ)": -1.16, "ωB97M-V": -1.25, "spread": "0.25 eV (21%)"}, "notes_on_the_results": {"doubts": ["By r²SCAN+rVV10 this form wouldn't be taken up in 100 s at 100 Pa and then stay for a second, between 100 and 300 °C, so the layer may not form.", "The layer that we call full hides 24% of the face, not counting the face's own groups, and has an opening 8.0 Å wide. One more molecule can be added, and only our criterion on its energy stops the layer there."]}}}, "precursor_on_a_full_layer": {"TiN(100)": {"cell": "1.78 nm², with 244 atoms in the slab and its layer, 2×2 k-points and a cutoff of 540 eV", "not_searched": ["The clean face's reaction Mo(MeCp)(CO)₂(NO) → Mo(MeCp)(CO)₂* + NO* wasn't searched here.", "The clean face's reaction Mo(MeCp)(CO)₂(NO) → Mo(MeCp)(CO)(NO)* + CO* wasn't searched here."], "whole_molecule": {"held_by": "no bond or hydrogen bond, going by distances", "shortest_distances_Å": {"its H to an inhibitor's H": 2.23}, "height_of_its_Mo_above_the_undisturbed_layer's_highest_heavy_atom_Å": 3.4, "bader_charge_of_the_bound_molecule_e": -0.1, "binding_energy_eV": {"r²SCAN+rVV10": -0.54, "rev-vdW-DF2": -0.45, "optB88-vdW": -0.67, "spread": "0.22 eV (41%)"}, "vibrations": "estimated", "desorption": {"log10_rate_constant_per_second": {"r²SCAN+rVV10": [12.7, "at once", "at once"], "rev-vdW-DF2": ["at once", "at once", "at once"], "optB88-vdW": [11.2, 12.5, "at once"]}}}, "fastest_reaction_by_r²SCAN+rVV10_at_250_C": {"equation": "Mo(MeCp)(CO)₂(NO) → O* + C₈H₇MoNO₂*", "doubts": ["Some of these results are doubtful; see the notes after them."], "sort": "scission of its N–O bond", "lengths_at_its_top_Å": {"N–O, parting": 1.64}, "reaction_energy_eV": {"r²SCAN+rVV10": -1.19, "rev-vdW-DF2": -0.77, "optB88-vdW": -1.19, "spread": "0.42 eV (35%)"}, "vibrations": "estimated", "log10_prefactor_per_second_at_250_C": 11.1, "notes_on_the_results": {"doubts": ["Its product is a neutral MoC₈H₇NO₂ with no bond to the face or the layer, which could desorb. That wasn't calculated, so its rate isn't that of anything's staying, and leaves out any escape before that product falls back."]}}}, "SiO₂": "It wasn't calculated, since this layer isn't shown to stay at any of these temperatures, by any of the methods."}, "precursor_on_a_layer_with_one_molecule_missing": {"TiN(100)": {"cell": "1.78 nm², with 230 atoms in the slab and its layer, 2×2 k-points and a cutoff of 540 eV", "not_searched": ["The clean face's reaction Mo(MeCp)(CO)₂(NO) → Mo(MeCp)(CO)₂* + NO* wasn't searched here.", "The clean face's reaction Mo(MeCp)(CO)₂(NO) → Mo(MeCp)(CO)(NO)* + CO* wasn't searched here."], "whole_molecule": {"held_by": "no bond or hydrogen bond, going by distances", "shortest_distances_Å": {"its Mo to an inhibitor's H": 3.16}, "height_of_its_Mo_above_the_undisturbed_layer's_highest_heavy_atom_Å": 2.4, "bader_charge_of_the_bound_molecule_e": -0.13, "binding_energy_eV": {"r²SCAN+rVV10": -0.59, "rev-vdW-DF2": -0.45, "optB88-vdW": -0.71, "spread": "0.26 eV (44%)"}, "vibrations": "estimated", "desorption": {"log10_rate_constant_per_second": {"r²SCAN+rVV10": [12.2, "at once", "at once"], "rev-vdW-DF2": ["at once", "at once", "at once"], "optB88-vdW": [10.8, 12.2, 13.1]}}}, "other_reactions": [{"equation": "[C₅H₇O₂]* + Mo(MeCp)(CO)₂(NO) → [C₅H₇O₂]Mo(MeCp)(CO)(NO)* + CO, where the inhibitor's group is in square brackets", "doubts": ["Some of these results are doubtful; see the notes after them."], "r²SCAN+rVV10": {"reaction_energy_with_the_by_product_in_the_gas_eV": 1.06}, "notes_on_the_results": {"doubts": ["Its saddle wasn't followed down to the reactants and the products.", "Other bonds changed too, or an inhibitor was pushed up, and the energies include that."]}}], "notes_on_the_results": {"doubts": ["The whole precursor binds more strongly once it has entered between the inhibitors, which is listed as a reaction."]}}, "SiO₂": "It wasn't calculated, since this layer isn't shown to stay at any of these temperatures, by any of the methods."}, "comparison": {"about": "These are calculated steps on ideal slabs, and no forecast of whether or where a film grows, even where the methods agree. A rule that we built on such steps called 22 of 50 published cases of selective deposition rightly (44%), where always saying “no selectivity” gets 25. What follows comes from the same states as the rates above. The precursor's uptake is how often an empty site gains it for at least a second. Where the bound molecule stays that long, every collision is assumed to count, less any that a calculated saddle before that state turns back. Otherwise it's the collisions times the chance of its likeliest reaction that leaves its central atom there. It has a range where a product can fall back or carry that atom off, or where the whole molecule, if it ignored its neighbours, would fill most sites but leaves within a second, as the further step that uses that state up takes a second or no time. Where r²SCAN+rVV10 has a by-product leave within that second, its calculated exit is the further step, and gives no range. By our own criterion the inhibitor stays where a lone molecule takes the layer's form within 100 s at 100 Pa, and then can't return to the gas within a second. A form that loses an H to a metal, or an acidic one to a bare metallic nitride's N or a metal's adsorbed O (whose hop to the metal is assumed), stays instead unless it's over 0.2 eV uphill in free energy, with that H adsorbed or gone as H₂ at 0.1 Pa, and always where we lack the H's energy. The layer is then taken to be complete, unless heat removes one of its molecules, or takes one over the top of a scission on a metal (other than a β hydrogen's), within a second, which may only thin it, and the precursor then has no rate. Nor has it where a form that wouldn't last crosses such a top, or loses one of two fragments other than H, sooner than it returns to the gas. Otherwise, where no form stays the surface is taken to be clean, though a few molecules may still break there, and where only another form does, whose layer wasn't calculated, the precursor has no rate. A layer is full by our own cut-off on what a further molecule gains, and a missing molecule's site is as it was before the inhibitor came. Further bonds, cross-links and reactions of a molecule's leftover ligands are left out, and only a few sorts of loss were searched. A form that has given off a by-product is assumed not to return, though on a hydroxylated oxide it might, by taking a neighbouring OH's proton.", "the_inhibitor's_fate": {"TiN(100)": {"note": "These leave out its decomposition, which has no calculated rate.", "r²SCAN+rVV10": ["stays unless it decomposes", "stays unless it decomposes", "stays unless it decomposes"], "rev-vdW-DF2": ["stays unless it decomposes", "stays unless it decomposes", "stays unless it decomposes"], "optB88-vdW": ["stays unless it decomposes", "stays unless it decomposes", "stays unless it decomposes"]}, "SiO₂": {"r²SCAN+rVV10": ["reacts too slowly to stay", "doesn't stay", "doesn't stay"], "rev-vdW-DF2": ["reacts too slowly to stay", "doesn't stay", "doesn't stay"], "optB88-vdW": ["reacts too slowly to stay", "doesn't stay", "doesn't stay"], "HSE06-D3(BJ)": ["reacts too slowly to stay", "doesn't stay", "doesn't stay"], "ωB97M-V": ["reacts too slowly to stay", "reacts too slowly to stay", "doesn't stay"]}}, "log10_of_the_precursor's_uptake_on_TiN(100)_over_that_on_SiO₂": {"without the inhibitor": {"r²SCAN+rVV10": [13.4, 11.8, 10.7], "rev-vdW-DF2": [15.3, 13.4, 12.0], "optB88-vdW": ["0.0 to 11.1", 9.9, 9.1], "spread": [15.3, 3.5, 2.9]}}, "at_250_C": {"the inhibitor": "By r²SCAN+rVV10, on TiN(100) the inhibitor stays unless it decomposes, and on SiO₂ it doesn't stay. On TiN(100) the layer's form lasts only if the H that it loses is carried off. On TiN(100) no rate is given for the layer's loss by heat. On SiO₂ the inhibitor would react in about 10^3.6 s, so a longer dose or a slightly lower barrier would leave some of it.", "without the inhibitor": "By r²SCAN+rVV10, on TiN(100) the precursor binds by 3.0 eV and stays, and is assumed to be taken up at every collision, which is an upper limit, as any barrier on its way in is left out. On SiO₂ the precursor is taken up by reacting (O–H* + Mo(MeCp)(CO)₂(NO) → O–Mo(CO)₂(NO)* + MeCpH), at about 10^-8 s⁻¹. Its calculated uptake is at least tenfold faster on TiN(100) by all 3 methods."}}, "run_times": {"about": "Measured hours of all the calculations that this pair draws on, most of which other records share. A card is a GPU.", "programs": ["dft", "dft", "PET-MAD-S 1.6.0", "dft-python", "simple-dftd3 1.7"], "r²SCAN+rVV10": {"core_hours": 2311.38}, "rev-vdW-DF2": {"core_hours": 172.11}, "optB88-vdW": {"core_hours": 197.22}, "HSE06-D3(BJ)": {"core_hours": 37.65, "card_hours": 0.06}, "ωB97M-V": {"core_hours": 149.44, "card_hours": 0.12}, "searches, and other runs": {"core_hours": 745.33, "card_hours": 0.27}}}